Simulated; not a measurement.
{"formula": "Y2MnIr4P3", "space_group": "P-4m2", "property": "Mössbauer parameters", "of": {"nucleus": "193Ir"}, "method": {"name": "r²SCAN", "program": "dft", "known_error": "These runs use the DFT code's usual PAW data, as the ground state did."}, "notes": ["The hyperfine field rests on the calculated magnetic order, leaves out its orbital and dipolar parts, which can be as large, and isn't given as a value. It has hardly been tested at this nucleus, and may be several times off.", "Spin–orbit coupling is left out, which can move the gradients at and beside Ir. In our tests it moved some heavy elements' by next to nothing, and Bi's in Bi₂Se₃ by over half.", "The gradients are those of the magnetic state, whose order, uneven filling of the orbitals or slight distortion can give a site a gradient or an asymmetry that the structure's symmetry forbids.", "The remaining notes are on the crystal's structure and ground state.", "r²SCAN can give a metal moments that are too large, or that the real one lacks, and can choose the wrong order."], "values": {"sites": {"Ir1": {"isomer_shift_mm_per_s": -0.79, "quadrupole_splitting_mm_per_s": -1.41, "Vzz_1e21_V_per_m2": -9.14, "asymmetry": 0, "Vzz_axis": "along c", "contact_hyperfine_field_T": null}, "Ir2": {"isomer_shift_mm_per_s": -0.86, "quadrupole_splitting_mm_per_s": -1.01, "Vzz_1e21_V_per_m2": -6.54, "asymmetry": 0, "Vzz_axis": "along c", "contact_hyperfine_field_T": null}, "Ir3": {"isomer_shift_mm_per_s": 1.02, "quadrupole_splitting_mm_per_s": 2.17, "Vzz_1e21_V_per_m2": 13.1, "asymmetry": 0.71, "Vzz_axis": "at right angles to c", "contact_hyperfine_field_T": null}}, "mean_isomer_shift_mm_per_s": 0.1}, "structure": {"cell": {"a": 4.037, "c": 9.913}, "sites": [["Y", "2g", 0, 0.5, 0.2515], ["Mn", "1a", 0, 0, 0], ["Ir", "1c", 0.5, 0.5, 0.5], ["Ir", "1d", 0, 0, 0.5], ["Ir", "2g", 0, 0.5, 0.8668], ["P", "1b", 0.5, 0.5, 0], ["P", "2g", 0, 0.5, 0.6379]], "relaxed_in": "r²SCAN", "starting_structure": "a calculated one from the Alexandria database"}, "ground_state": {"method": "r²SCAN", "program": "dft", "energy_above_hull_meV_per_atom": 46, "magnetic_order": "antiferromagnetic"}, "notes_on_the_results": {"notes": ["The parameters are for atoms at rest. Velocities are for the γ ray of 73 keV. The splitting has the sign of eQVzz, for the ground level's tabulated quadrupole moment Q of +751 mb (Stone, IAEA, INDC(NDS)-0833, 2021). A site's number counts its element's sites in the structure's order.", "At Ir1 the calculation gives a contact hyperfine field of zero.", "At Ir2 the calculation gives a contact hyperfine field of size 2.1 T.", "At Ir3 the calculation gives a contact hyperfine field of zero.", "By Löwdin's projections in the DFT code, Ir1's d orbitals hold 8.09 electrons, and dxy + dx²−y² − (dxz + dyz)/2 − dz² is −0.19, with z along the axis of Vzz; Ir2's d orbitals hold 8.08 electrons, and dxy + dx²−y² − (dxz + dyz)/2 − dz² is −0.16, with z along the axis of Vzz; Ir3's d orbitals hold 8.10 electrons, and dxy + dx²−y² − (dxz + dyz)/2 − dz² is −0.04, with z along the axis of Vzz. These counts move charge from anions to cations, so they compare only between sites with like neighbours, and to about 0.03 electron. A positive imbalance makes Vzz more positive, but uneven p orbitals, which aren't counted, often outweigh it.", "The isomer shift is against Ir metal, from the density at the nucleus by a straight line that is fitted to the measured shifts of 7 sites. So few sites make the known error itself unsure, and five of them are complex ions, which we calculated in salts of our own choice."]}, "run_times": {"this_property": ["r²SCAN single point with electric field gradients (20 atoms, 576 k-points, spin-polarised): 2.3 min on 16 vCPUs (Intel Xeon).", "r²SCAN single point with electric field gradients on a coarser k-mesh as a check (20 atoms, 294 k-points, spin-polarised): 3.8 min on 4 vCPUs (Intel Xeon).", "r²SCAN single point (20 atoms, 288 k-points, spin-polarised): 90 s on 16 vCPUs (AMD EPYC).", "Together these used 76 vCPU-minutes."]}}